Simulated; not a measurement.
{"material": "a (001) superlattice of anatase TiO₂ and SnO₂, with 1 and 1 planes of cations in turn, stress-free", "wanted": "its energy against competing phases", "series": ["a (001) superlattice of anatase TiO₂ and another oxide, with 1 and 1 planes of cations in turn, stress-free: that oxide changes", "a (hkl) superlattice of anatase TiO₂ and SnO₂, with 1 and 1 planes of cations in turn, stress-free: the layers' plane changes", "a (001) superlattice of anatase TiO₂ and SnO₂, stress-free: the number of planes of each changes"], "method": "Plane-wave PAW DFT in VASP 6.6.1 (a patched build, r10), at 0 K and without spin, in a neutral periodic cell, Ti₂Sn₂O₈. It has a cutoff of 600 eV, mostly the GW potentials, a correction for Pulay stress, and 16 k-points, moved a quarter of a step off Γ. The learned potential PET-MAD searched for distortions from 34 shaken starts, and PBEsol relaxed its lowest minimum. Each functional relaxed the atoms and the lattice itself, and went on downhill wherever a vibration at Γ was unstable, alone or with a strain, whose stiffness was taken from the learned potential. So only distortions with this cell's period were tried. Each other phase has its own search and relaxations, in a cell and on a k-mesh of its own. HSE06's energies are for the r²SCAN+rVV10 structures, as PBEsol's on a fine k-mesh plus the hybrid's change from it on a coarse one.", "definitions": "A formula unit is that of the undoped host, TiO₂, with its share of any added or missing atoms. Energies have no zero-point or thermal part, and no surfaces. A cell's framework is the bonds of the cations on Ti's sites, up to 1.3 times each one's mean length. The cell counts as its phase while it keeps most of the ideal framework's bonds, gains few others, and keeps roughly its shape, so it may be tilted, distorted, or rebuilt around a dopant. Coordinations are Hoppe's effective ones. Other compounds of these elements, which weren't tried, may lie lower.", "known_errors": ["Against measurements, where the first method is judged by marks that were set beforehand.", "The enthalpy from undoped rutile to anatase, brookite and α-PbO₂-type TiO₂, in r²SCAN+rVV10, PBEsol, the LDA and HSE06: 3 changes are off by 169%, 287%, 240% and 305% of their mean size (mark 50%); the sign is right in 0, 0, 0 and 0 of 3 (mark 100%). That misses.", "No superlattice has a check against measurements.", "No energy of splitting has a check against measurements.", "In four cases, finer k-meshes moved these energies by up to 1.5 meV per formula unit (6% of that difference), and HSE06's by up to 4 meV (1% of that one).", "The learned potential slightly favours polar forms. Of the first 135 cells that were searched again from another seed, two ended lower, by 1 and 4 meV per formula unit. "], "a_formula_unit_could_split_into": {"anatase TiO₂": 0.5, "rutile SnO₂": 0.5}, "its energy over the compounds into which it could split, in meV per formula unit": {"r²SCAN+rVV10": 276.1, "PBEsol": 229.9, "LDA": 261.9, "HSE06": 224.4, "methods_agree_on_the_sign": "yes"}, "each_phase_in_r²SCAN+rVV10": {"anatase": {"space_group": "I-4m2", "a_b_c_A": [3.848, 3.848, 10.164], "volume_per_formula_unit_A3": 37.63, "mean_bond_A_and_coordination": {"Sn": [2.031, 5.9], "Ti": [1.976, 6.0]}, "framework's_bonds": {"ideal": 24, "lost": 0, "new": 0}, "largest_shift_from_an_ideal_site_A": 0.13, "HSE06_gap_eV": 3.99}, "anatase TiO₂": {"space_group": "I4_1/amd", "a_b_c_A": [3.775, 3.775, 9.528], "volume_per_formula_unit_A3": 33.94, "mean_bond_A_and_coordination": {"Ti": [1.945, 6.0]}, "framework's_bonds": {"ideal": 48, "lost": 0, "new": 0}, "largest_shift_from_an_ideal_site_A": 0.0, "HSE06_gap_eV": 3.69}, "rutile SnO₂": {"space_group": "P4_2/mnm", "a_b_c_A": [4.747, 4.747, 3.201], "volume_per_formula_unit_A3": 36.07, "mean_bond_A_and_coordination": {"Sn": [2.061, 6.0]}, "framework's_bonds": {"ideal": 48, "lost": 0, "new": 0}, "largest_shift_from_an_ideal_site_A": 0.01, "HSE06_gap_eV": 2.91}}, "run_times": ["a search with the learned potential PET-MAD, 3 runs (12 to 24 atoms): 51 to 60 s each on 16 vCPUs (AMD EPYC, Intel Xeon).", "PBEsol relaxation in VASP, 6 runs (12 to 24 atoms): 70 to 585 s each on 16 vCPUs (AMD EPYC, Intel Xeon).", "PBEsol forces on displaced atoms in VASP, 3 runs (12 to 24 atoms): 524 to 758 s each on 16 vCPUs (AMD EPYC).", "r²SCAN+rVV10 relaxation in VASP, 4 runs (12 to 24 atoms): 640 to 1,258 s each on 16 vCPUs (AMD EPYC, Intel Xeon).", "PBEsol permittivity and Born charges by perturbation theory in VASP, 4 runs (12 to 24 atoms): 202 to 1,533 s each on 16 vCPUs (AMD EPYC, Intel Xeon).", "r²SCAN+rVV10 forces on displaced atoms in VASP, 5 runs (12 to 24 atoms): 403 to 1,082 s each on 16 vCPUs (AMD EPYC, Intel Xeon).", "r²SCAN+rVV10 relaxation under constant forces in VASP (12 atoms): 259 s on 16 vCPUs (AMD EPYC).", "r²SCAN+rVV10 levels on a fine mesh in VASP (12 atoms): 106 s on 16 vCPUs (Intel Xeon).", "PBEsol relaxation under constant forces in VASP (12 atoms): 48 s on 16 vCPUs (Intel Xeon).", "PBEsol levels on a fine mesh in VASP, 4 runs (12 to 24 atoms): 98 to 258 s each on 16 vCPUs (AMD EPYC, Intel Xeon).", "LDA relaxation in VASP, 3 runs (12 to 24 atoms): 190 to 320 s each on 16 vCPUs (AMD EPYC, Intel Xeon).", "LDA forces on displaced atoms in VASP, 4 runs (12 to 24 atoms): 66 to 532 s each on 16 vCPUs (AMD EPYC).", "LDA permittivity and Born charges by perturbation theory in VASP (12 atoms): 179 s on 16 vCPUs (Intel Xeon).", "LDA relaxation under constant forces in VASP (12 atoms): 67 s on 16 vCPUs (AMD EPYC).", "LDA levels on a fine mesh in VASP (12 atoms): 59 s on 16 vCPUs (Intel Xeon).", "HSE06 single point in VASP, 3 runs (12 to 24 atoms): 437 to 648 s each on 32 vCPUs (AMD EPYC, Intel Xeon).", "dielectric-dependent hybrid single point in VASP (12 atoms): 448 s on 32 vCPUs (AMD EPYC).", "PBEsol levels corrected by G₀W₀ in VASP (6 atoms): 681 s on 32 vCPUs (AMD EPYC)."]}